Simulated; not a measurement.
{"formula": "CeRuPO", "space_group": "P4/nmm", "property": "Mössbauer parameters", "of": {"nucleus": "99Ru"}, "method": {"name": "r²SCAN", "program": "dft", "known_error": "In our tests its isomer shifts missed 11 measured ones by 0.06 mm/s on average, of a range of 1.9."}, "notes": ["The parameters are for atoms at rest. Velocities are for the γ ray of 89.4 keV. The coupling is eQVzz, for the excited level's tabulated quadrupole moment Q of +231 mb (Stone, IAEA, INDC(NDS)-0833, 2021).", "The hyperfine field rests on the calculated magnetic order, leaves out its orbital and dipolar parts, which can be as large, and isn't given as a value. In our tests on two oxides, with parallel spins, it was 0.9 and 2.9 times the measured one.", "The isomer shift is against Ru metal, from the density at the nucleus by a straight line that is fitted to the measured shifts of 11 sites. Four of those are complex ions, which we calculated in salts of our own choice. We haven't compared this nucleus's calculated couplings with measured ones.", "Spin–orbit coupling is left out, which can move the gradients at and beside Ce. In our tests it moved some heavy elements' by next to nothing, and Bi's in Bi₂Se₃ by over half.", "The gradients are those of the magnetic state, whose order, uneven filling of the orbitals or slight distortion can give a site a gradient or an asymmetry that the structure's symmetry forbids.", "The remaining notes are on the crystal's structure and ground state.", "r²SCAN leaves the 4f electron of trivalent Ce at the Fermi level, which can make an insulator a metal. A partly filled 4f shell has several states in r²SCAN, and a calculation can end in one that is up to 0.1 eV per atom above the lowest.", "r²SCAN can give a metal moments that are too large, or that the real one lacks, and can choose the wrong order."], "values": {"sites": {"Ru": {"isomer_shift_mm_per_s": -0.36, "quadrupole_coupling_mm_per_s": 0.45, "Vzz_1e21_V_per_m2": 5.85, "asymmetry": 0, "Vzz_axis": "along c", "contact_hyperfine_field_T": null}}}, "structure": {"origin_choice": 2, "cell": {"a": 4.004, "c": 8.097}, "sites": [["Ce", "2c", 0.25, 0.25, 0.3502], ["Ru", "2a", 0.75, 0.25, 0], ["P", "2c", 0.25, 0.25, 0.8565], ["O", "2b", 0.75, 0.25, 0.5]], "relaxed_in": "r²SCAN", "starting_structure": "a calculated one from the Materials Project"}, "ground_state": {"method": "r²SCAN", "program": "dft", "energy_above_hull_meV_per_atom": 0, "magnetic_order": "ferromagnetic"}, "notes_on_the_results": {"notes": ["At Ru the calculation gives a contact hyperfine field of −0.2 T, counted as positive along the crystal's net spin moment.", "By Löwdin's projections, Ru's d orbitals hold 7.50 electrons, and dxy + dx²−y² − (dxz + dyz)/2 − dz² is −0.24, with z along the axis of Vzz. These counts move charge from anions to cations, so they compare only between sites with like neighbours, and to about 0.03 electron. A positive imbalance makes Vzz more positive, but uneven p orbitals, which aren't counted, often outweigh it."]}, "run_times": {"this_property": ["r²SCAN single point with electric field gradients, 2 runs (8 atoms, spin-polarised): 48 s (1,440 k-points) and 62 s (2,800 k-points) on 16 vCPUs (AMD EPYC).", "r²SCAN single point (8 atoms, 864 k-points, spin-polarised): 2.5 min on 4 vCPUs (AMD EPYC).", "Together these used 39 vCPU-minutes."]}}